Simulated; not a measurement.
{"series": "On surfaces of AlF₃, Ga(CH₃)₃ hands one CH₃ to a metal atom, and leaves with one of the surface's halogen atoms", "what_changes": "the face or the site", "about": "These values are gathered from the members' own records, and the series may have further members that aren't given here. A pair of members is compared in the methods that have both. The methods disagree on it if two put it in opposite orders, each by more than any stated margin, and it's otherwise too close to tell if one is within that margin. Signs are counted likewise. A percentage is null where the mean size is within the margin. Agreement between methods doesn't show that they're right.", "quantities": [{"quantity": "the largest rise on the whole way from the reactants to the products, any desorption included, in eV", "methods_and_checks": ["A model of a step in thermal atomic layer etching. Materials and reagents are varied systematically, so this pair needn't be a known or workable etch. A star marks what is bound to the surface. Each gas is the one written molecule, though some would condense or form dimers, as those of Al and Ga do strongly. Plane-wave PAW DFT on slabs in the DFT code, with no zero-point terms. A learned potential proposed the structures, r²SCAN+rVV10 converged them, and any other method is a single point on those. This sort missed our check against the temperatures at which chlorosilanes begin to exchange Cl for F on fluoride powders, which tests only an order. Over 14 cases, the path's highest point over the free reagent in r²SCAN+rVV10 put 16 of 22 like pairs (73%) in the measured order, where the mark was 75% and chance gives 50%. No other reagent or sort of surface was tested. Si(CH₃)₄, which doesn't react, lay above SiCl₄ on 5 of the 5 fluorides that have both values, where the mark was 5 of 6. No single step's measured barrier was found. RPBE has no dispersion term, so can put a state that dispersion binds, as it does a large adsorbed molecule, far too high. The methods' agreement is therefore also counted without it. A search with twice the effort and another seed led DFT to a highest saddle or a product over 0.1 eV lower in 8 of 28 repeated cases (by up to 1.19 eV), and to another sort of outcome in 3. On bare oxides alone, it found a lower one in 4 of 7. "], "members": [{"member": "α-AlF₃(01-12) at its fivefold site", "note": "F* + Ga(CH₃)₃ → CH₃* + GaF(CH₃)₂. Ga goes to a terminal F that isn't bonded to that Al atom. In r²SCAN+rVV10 it is the leaving molecule's desorption (with any later settling of the surface), after the exchange, from the most strongly bound state that a separate search found, into which no path was calculated. Along the path alone it's 2.97 eV. No saddle was found on its path. Its own record lists a doubt.", "r²SCAN+rVV10": 3.17, "HSE06-D3(BJ)": 3.0, "rev-vdW-DF2": 2.77, "RPBE": 1.88, "ωB97M-V": 3.09}, {"member": "α-AlF₃(01-12) at its sixfold site", "note": "F* + Ga(CH₃)₃ → CH₃* + GaF(CH₃)₂. Ga goes to a terminal F of the same Al atom. The path starts after a move of one of the surface's F, whose barrier is unknown. In r²SCAN+rVV10 this path's own products lie 0.9 eV above the saddle. No path was converged up to one of its minima, so a higher saddle may lie there. Its path's highest saddle is another motion's. In r²SCAN+rVV10 it is the leaving molecule's desorption (with any later settling of the surface), after the exchange, from the most strongly bound state that a separate search found, into which no path was calculated. Along the path alone it's 2.35 eV. Its own record lists a doubt.", "r²SCAN+rVV10": 2.9, "HSE06-D3(BJ)": 2.71, "rev-vdW-DF2": 2.5, "RPBE": 1.53, "ωB97M-V": 2.83}, {"member": "α-AlF₃(01-12) with one added AlF₃ unit", "note": "F* + Ga(CH₃)₃ → CH₃* + GaF(CH₃)₂. Ga goes to a terminal F of the same Al atom. The barrier counts from a state in which one of the gas's ligands is also bonded to another metal atom than the reacting one, and so includes its release from there. In r²SCAN+rVV10 this path's own products lie 0.4 eV above the saddle. No path was converged up to one of its minima, so a higher saddle may lie there. Only a part of the step has a saddle, so this path may rise further. In r²SCAN+rVV10 it is the leaving molecule's desorption (with any later settling of the surface), after the exchange, from the most strongly bound state that a separate search found, into which no path was calculated. Along the path alone it's 1.99 eV. Its own record lists a doubt.", "r²SCAN+rVV10": 2.89, "HSE06-D3(BJ)": 2.72, "rev-vdW-DF2": 2.5, "RPBE": 1.57, "ωB97M-V": 2.82}], "agreement": {"margin": 0.03, "all methods but RPBE": {"on_each_member's_sign": {"agree": 3, "disagree": 0}, "on_each_pair's_order": {"agree": 2, "disagree": 0, "too_close_to_tell": 1}}, "all methods": {"on_each_member's_sign": {"agree": 3, "disagree": 0}, "on_each_pair's_order": {"agree": 2, "disagree": 0, "too_close_to_tell": 1}}, "HSE06-D3(BJ) against r²SCAN+rVV10": {"on_each_member's_sign": {"agree": 3, "disagree": 0}, "on_each_pair's_order": {"agree": 2, "disagree": 0, "too_close_to_tell": 1}, "mean_difference": -0.177, "mean_absolute_difference_as_percent_of_the_mean_size": 5.9, "mean_absolute_difference_in_changes_between_members_as_percent_of_their_mean_size": 7.1}, "rev-vdW-DF2 against r²SCAN+rVV10": {"on_each_member's_sign": {"agree": 3, "disagree": 0}, "on_each_pair's_order": {"agree": 2, "disagree": 0, "too_close_to_tell": 1}, "mean_difference": -0.397, "mean_absolute_difference_as_percent_of_the_mean_size": 13.3, "mean_absolute_difference_in_changes_between_members_as_percent_of_their_mean_size": 3.6}, "ωB97M-V against r²SCAN+rVV10": {"on_each_member's_sign": {"agree": 3, "disagree": 0}, "on_each_pair's_order": {"agree": 2, "disagree": 0, "too_close_to_tell": 1}, "mean_difference": -0.0733, "mean_absolute_difference_as_percent_of_the_mean_size": 2.5, "mean_absolute_difference_in_changes_between_members_as_percent_of_their_mean_size": 3.6}, "RPBE against r²SCAN+rVV10": {"on_each_member's_sign": {"agree": 3, "disagree": 0}, "on_each_pair's_order": {"agree": 2, "disagree": 0, "too_close_to_tell": 1}, "mean_difference": -1.33, "mean_absolute_difference_as_percent_of_the_mean_size": 44.4, "mean_absolute_difference_in_changes_between_members_as_percent_of_their_mean_size": 28.6}}}, {"quantity": "the adsorption energy, in eV", "methods_and_checks": ["A model of a step in thermal atomic layer etching. Materials and reagents are varied systematically, so this pair needn't be a known or workable etch. A star marks what is bound to the surface. Each gas is the one written molecule, though some would condense or form dimers, as those of Al and Ga do strongly. Plane-wave PAW DFT on slabs in the DFT code, with no zero-point terms. A learned potential proposed the structures, r²SCAN+rVV10 converged them, and any other method is a single point on those. This sort missed our check against the temperatures at which chlorosilanes begin to exchange Cl for F on fluoride powders, which tests only an order. Over 14 cases, the path's highest point over the free reagent in r²SCAN+rVV10 put 16 of 22 like pairs (73%) in the measured order, where the mark was 75% and chance gives 50%. No other reagent or sort of surface was tested. Si(CH₃)₄, which doesn't react, lay above SiCl₄ on 5 of the 5 fluorides that have both values, where the mark was 5 of 6. No single step's measured barrier was found. RPBE has no dispersion term, so can put a state that dispersion binds, as it does a large adsorbed molecule, far too high. The methods' agreement is therefore also counted without it. A search with twice the effort and another seed led DFT to a highest saddle or a product over 0.1 eV lower in 8 of 28 repeated cases (by up to 1.19 eV), and to another sort of outcome in 3. On bare oxides alone, it found a lower one in 4 of 7. "], "members": [{"member": "α-AlF₃(01-12) at its fivefold site", "note": "F* + Ga(CH₃)₃ → CH₃* + GaF(CH₃)₂. The gas is bound as an adduct, by its Ga to the surface's F. Its own record lists a doubt.", "r²SCAN+rVV10": -1.49, "HSE06-D3(BJ)": -1.35, "rev-vdW-DF2": -1.21, "RPBE": -0.2, "ωB97M-V": -1.39}, {"member": "α-AlF₃(01-12) at its sixfold site", "note": "F* + Ga(CH₃)₃ → CH₃* + GaF(CH₃)₂. The gas is bound as an adduct, by its Ga to the surface's F. Its own record lists a doubt.", "r²SCAN+rVV10": -1.49, "HSE06-D3(BJ)": -1.35, "rev-vdW-DF2": -1.21, "RPBE": -0.21, "ωB97M-V": -1.39}, {"member": "α-AlF₃(01-12) with one added AlF₃ unit", "note": "F* + Ga(CH₃)₃ → CH₃* + GaF(CH₃)₂. The gas is bound as an adduct, by its Ga to the surface's F. Its own record lists a doubt.", "r²SCAN+rVV10": -1.47, "HSE06-D3(BJ)": -1.33, "rev-vdW-DF2": -1.17, "RPBE": -0.14, "ωB97M-V": -1.37}], "agreement": {"margin": 0.03, "all methods but RPBE": {"on_each_member's_sign": {"agree": 3, "disagree": 0}, "on_each_pair's_order": {"agree": 0, "disagree": 0, "too_close_to_tell": 3}}, "all methods": {"on_each_member's_sign": {"agree": 3, "disagree": 0}, "on_each_pair's_order": {"agree": 0, "disagree": 0, "too_close_to_tell": 3}}, "HSE06-D3(BJ) against r²SCAN+rVV10": {"on_each_member's_sign": {"agree": 3, "disagree": 0}, "on_each_pair's_order": {"agree": 0, "disagree": 0, "too_close_to_tell": 3}, "mean_difference": 0.14, "mean_absolute_difference_as_percent_of_the_mean_size": 9.4, "mean_absolute_difference_in_changes_between_members_as_percent_of_their_mean_size": null}, "rev-vdW-DF2 against r²SCAN+rVV10": {"on_each_member's_sign": {"agree": 3, "disagree": 0}, "on_each_pair's_order": {"agree": 0, "disagree": 0, "too_close_to_tell": 3}, "mean_difference": 0.287, "mean_absolute_difference_as_percent_of_the_mean_size": 19.3, "mean_absolute_difference_in_changes_between_members_as_percent_of_their_mean_size": null}, "ωB97M-V against r²SCAN+rVV10": {"on_each_member's_sign": {"agree": 3, "disagree": 0}, "on_each_pair's_order": {"agree": 0, "disagree": 0, "too_close_to_tell": 3}, "mean_difference": 0.1, "mean_absolute_difference_as_percent_of_the_mean_size": 6.7, "mean_absolute_difference_in_changes_between_members_as_percent_of_their_mean_size": null}, "RPBE against r²SCAN+rVV10": {"on_each_member's_sign": {"agree": 3, "disagree": 0}, "on_each_pair's_order": {"agree": 0, "disagree": 0, "too_close_to_tell": 3}, "mean_difference": 1.3, "mean_absolute_difference_as_percent_of_the_mean_size": 87.6, "mean_absolute_difference_in_changes_between_members_as_percent_of_their_mean_size": null}}}, {"quantity": "the reaction energy, in eV", "methods_and_checks": ["A model of a step in thermal atomic layer etching. Materials and reagents are varied systematically, so this pair needn't be a known or workable etch. A star marks what is bound to the surface. Each gas is the one written molecule, though some would condense or form dimers, as those of Al and Ga do strongly. Plane-wave PAW DFT on slabs in the DFT code, with no zero-point terms. A learned potential proposed the structures, r²SCAN+rVV10 converged them, and any other method is a single point on those. This sort missed our check against the temperatures at which chlorosilanes begin to exchange Cl for F on fluoride powders, which tests only an order. Over 14 cases, the path's highest point over the free reagent in r²SCAN+rVV10 put 16 of 22 like pairs (73%) in the measured order, where the mark was 75% and chance gives 50%. No other reagent or sort of surface was tested. Si(CH₃)₄, which doesn't react, lay above SiCl₄ on 5 of the 5 fluorides that have both values, where the mark was 5 of 6. No single step's measured barrier was found. RPBE has no dispersion term, so can put a state that dispersion binds, as it does a large adsorbed molecule, far too high. The methods' agreement is therefore also counted without it. A search with twice the effort and another seed led DFT to a highest saddle or a product over 0.1 eV lower in 8 of 28 repeated cases (by up to 1.19 eV), and to another sort of outcome in 3. On bare oxides alone, it found a lower one in 4 of 7. "], "members": [{"member": "α-AlF₃(01-12) at its fivefold site", "note": "F* + Ga(CH₃)₃ → CH₃* + GaF(CH₃)₂. Its own record lists a doubt.", "r²SCAN+rVV10": 1.48, "HSE06-D3(BJ)": 1.48, "rev-vdW-DF2": 1.36, "RPBE": 1.49, "ωB97M-V": 1.45}, {"member": "α-AlF₃(01-12) at its sixfold site", "note": "F* + Ga(CH₃)₃ → CH₃* + GaF(CH₃)₂. Its own record lists a doubt.", "r²SCAN+rVV10": 0.75, "HSE06-D3(BJ)": 0.72, "rev-vdW-DF2": 0.65, "RPBE": 0.7, "ωB97M-V": 0.73}, {"member": "α-AlF₃(01-12) with one added AlF₃ unit", "note": "F* + Ga(CH₃)₃ → CH₃* + GaF(CH₃)₂. Its own record lists a doubt.", "r²SCAN+rVV10": 0.46, "HSE06-D3(BJ)": 0.43, "rev-vdW-DF2": 0.37, "RPBE": 0.35, "ωB97M-V": 0.44}], "agreement": {"margin": 0.03, "all methods but RPBE": {"on_each_member's_sign": {"agree": 3, "disagree": 0}, "on_each_pair's_order": {"agree": 3, "disagree": 0}}, "all methods": {"on_each_member's_sign": {"agree": 3, "disagree": 0}, "on_each_pair's_order": {"agree": 3, "disagree": 0}}, "HSE06-D3(BJ) against r²SCAN+rVV10": {"on_each_member's_sign": {"agree": 3, "disagree": 0}, "on_each_pair's_order": {"agree": 3, "disagree": 0}, "mean_difference": -0.02, "mean_absolute_difference_as_percent_of_the_mean_size": 2.2, "mean_absolute_difference_in_changes_between_members_as_percent_of_their_mean_size": 2.9}, "rev-vdW-DF2 against r²SCAN+rVV10": {"on_each_member's_sign": {"agree": 3, "disagree": 0}, "on_each_pair's_order": {"agree": 3, "disagree": 0}, "mean_difference": -0.103, "mean_absolute_difference_as_percent_of_the_mean_size": 11.5, "mean_absolute_difference_in_changes_between_members_as_percent_of_their_mean_size": 2.9}, "ωB97M-V against r²SCAN+rVV10": {"on_each_member's_sign": {"agree": 3, "disagree": 0}, "on_each_pair's_order": {"agree": 3, "disagree": 0}, "mean_difference": -0.0233, "mean_absolute_difference_as_percent_of_the_mean_size": 2.6, "mean_absolute_difference_in_changes_between_members_as_percent_of_their_mean_size": 1.0}, "RPBE against r²SCAN+rVV10": {"on_each_member's_sign": {"agree": 3, "disagree": 0}, "on_each_pair's_order": {"agree": 3, "disagree": 0}, "mean_difference": -0.05, "mean_absolute_difference_as_percent_of_the_mean_size": 6.3, "mean_absolute_difference_in_changes_between_members_as_percent_of_their_mean_size": 11.8}}}]}